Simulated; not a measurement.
{"formula": "Ba6Sr2RhAu", "space_group": "Fm-3m", "property": "plasma frequency and Fermi velocity", "method": {"name": "r²SCAN", "program": "The DFT code and BoltzTraP2 26.3.1", "known_error": "In our tests on 28 metals, its plasma frequencies missed the measured ones by 13% in the median and were mostly too high, most of all in the magnets Fe and FeSn, at 1.7 and 2.6 times the measured."}, "notes": ["BoltzTraP2 interpolated the bands from 680 irreducible k-points. The sums over the Fermi surface are at 300 K, without spin–orbit coupling. The plasma frequency is Drude's, unscreened. All electrons are taken to have one mean free path λ, which isn't calculated. Correlations that make electrons heavier are left out."], "structure": {"cell": {"a": 12.793}, "sites": [["Ba", "24e", 0.2408, 0, 0], ["Sr", "8c", 0.25, 0.25, 0.25], ["Rh", "4a", 0, 0, 0], ["Au", "4b", 0.5, 0.5, 0.5]], "relaxed_in": "r²SCAN", "starting_structure": "a calculated one from the Alexandria database"}, "values": {"plasma_frequency_eV": 2.28, "rms_fermi_velocity_1e5_m_per_s": 3.75, "resistivity_times_mean_free_path_1e-16_ohm_m2": 36.8}, "ground_state": {"method": "r²SCAN", "program": "dft", "energy_above_hull_meV_per_atom": 35, "magnetic_order": "none"}, "notes_on_the_results": {"notes": ["On their own k-mesh, these sums have 0.74 states per eV and atom at the Fermi level."]}, "run_times": {"this_property": ["r²SCAN single point with band energies, 2 runs (10 atoms, 5×5×5 k-mesh): 16 s (bands at 10 k-points) and 21 s (bands at 22 k-points) on 4 vCPUs (AMD EPYC).", "r²SCAN single point with band energies, 9 runs (10 atoms, 5×5×5 k-mesh): from 13 s (bands at 47 k-points) to 39 s (bands at 680 k-points) on 16 vCPUs (AMD EPYC), summing to 4.1 min.", "BoltzTraP2, band interpolation and Boltzmann transport, 6 runs (10 atoms, 7 bands): from 2 s (10 irreducible k-points) to 17 s (680 irreducible k-points) on 4 vCPUs (AMD EPYC), summing to 35 s.", "Together these used 70 vCPU-minutes."]}}